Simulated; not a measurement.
{"formula": "Cs2CoNbS4", "space_group": "P-1", "property": "band gap", "method": {"name": "HSE06, without phonons or spin–orbit coupling", "program": "dft", "known_error": "In our tests on 44 magnetic insulators of 3d metals, HSE06 missed the measured gap, mostly an edge of absorption, by 0.7 eV on average, and was usually too wide."}, "notes": ["HSE06's band edges were sought on its k-mesh, at points where the ground state's bands lie at or near their edges, and where its own levels pointed to a narrower gap. So a place that symmetry doesn't fix is usually taken from those bands, and is only rough.", "HSE06 can open a false gap in a magnetic chalcogenide, pnictide or intermetallic compound of V, Cr, Fe, Co or Ni that is really a metal, or make a real gap far too wide: in one of our tests three times the measured one.", "Coordinates of k are in the reciprocal axes of the conventional cell.", "The remaining notes are on the crystal's structure and ground state.", "r²SCAN+rVV10 can choose the wrong magnetic order, or give one to a crystal that really has none."], "caution": "The crystal's structure or ground state is in some doubt; see the notes after the results.", "structure": {"cell": {"a": 7.501, "b": 10.899, "c": 12.653, "alpha": 99.61, "beta": 94.67, "gamma": 107.91}, "sites": [["Cs", "2i", 0.0204, 0.2707, 0.1035], ["Cs", "2i", 0.1457, 0.8998, 0.6031], ["Cs", "2i", 0.3437, 0.5949, 0.3959], ["Cs", "2i", 0.4693, 0.2198, 0.897], ["Co", "2i", 0.1956, 0.4414, 0.7663], ["Co", "2i", 0.3205, 0.0639, 0.2663], ["Nb", "2i", 0.064, 0.8108, 0.2498], ["Nb", "2i", 0.4392, 0.688, 0.7496], ["S", "2i", 0.0342, 0.964, 0.1519], ["S", "2i", 0.0508, 0.6161, 0.1397], ["S", "2i", 0.1455, 0.5788, 0.6526], ["S", "2i", 0.1837, 0.2471, 0.6535], ["S", "2i", 0.3312, 0.2615, 0.3616], ["S", "2i", 0.3511, 0.9118, 0.36], ["S", "2i", 0.4516, 0.8882, 0.8473], ["S", "2i", 0.4869, 0.5482, 0.8593]], "relaxed_in": "r²SCAN+rVV10", "starting_structure": "a calculated one from the Alexandria database"}, "values": {"band_gap_eV": 2.46, "gap_type": "direct", "valence_top_at": "near k = (−0.27, 0.22, 0.22)", "conduction_bottom_at": "near k = (−0.27, 0.22, 0.22)", "least_direct_gap_eV": 2.46}, "ground_state": {"method": "r²SCAN+rVV10", "program": "dft", "energy_above_hull_meV_per_atom": 0, "band_gap_eV": 1.04, "magnetic_order": "ferromagnetic", "kind_of_order_is_decided_in_this_method": false}, "notes_on_the_results": {"notes": ["Both edges belong to the minority spin.", "The conduction bands are as low at the zone-boundary point k = (0, 0, 0.5), to within 0.01 eV.", "The remaining notes are on the crystal's structure and ground state.", "The crystal's relaxation began in space group Fddd with 16 atoms in the primitive cell, and didn't keep that symmetry.", "The magnetic order is undecided, since the lowest states are too close to rank with confidence."]}, "run_times": {"this_property": ["HSE06 single point with band energies (32 atoms, 6 k-points, bands at 8 k-points, spin-polarised): 2.1 min on 32 vCPUs (Intel Xeon)."]}}